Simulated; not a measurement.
{"formula": "CsAlP2Se2S5", "space_group": "C2", "property": "refractive index and optical absorption", "method": {"name": "r²SCAN+rVV10 by independent particles, moved to HSE06's gap, without excitons, local fields, phonons or spin–orbit coupling", "program": "dft", "known_error": "In our tests on 54 crystals with direct gaps over 1.2 eV, it missed the refractive index measured below the gap by 3% on average, while Abbe numbers were about a quarter too high, and absorption near the edge was often only half the measured."}, "notes": ["Local fields, which are strong in a molecule or a molecular ion, would lower the index most along its bonds, and can halve the birefringence.", "The onsets share the error of HSE06's gap. In our tests on 150 semiconductors to which it gave 1 to 4 eV, HSE06 missed the measured gap by 0.3 eV on average, and was up to about 1 eV too narrow in ionic ones.", "The remaining notes are on the crystal's structure and ground state.", "The gap in r²SCAN+rVV10 is typically 20 to 30% too narrow, by our tests."], "values": {"refractive_index_at_long_wavelengths": 2.24, "electronic_permittivity": 5.0, "refractive_index_at_589_nm": 2.34, "refractive_index_at_589_nm_by_polarisation": {"nearly perpendicular to the ab plane": 2.22, "along b": 2.39, "at 5° from a": 2.41}, "birefringence_at_long_wavelengths": 0.155, "birefringence_at_589_nm": 0.199, "abbe_number": 15, "onset_of_direct_absorption_at_1_per_μm_eV": 3.39, "onset_above_band_gap_eV": 0.18, "onset_of_direct_absorption_at_10_per_μm_eV": 3.66, "direct_absorption_at_589_nm_per_μm": 0, "efficiency_of_an_ideal_solar_cell_0.5_μm_thick_by_direct_absorption_percent": 1.8}, "structure": {"cell": {"a": 8.661, "b": 9.902, "c": 6.72, "beta": 95.25}, "sites": [["Cs", "2a", 0, 0, 0], ["Al", "2b", 0, 0.5942, 0.5], ["P", "4c", 0.199, 0.2373, 0.5729], ["Se", "4c", 0.1327, 0.415, 0.7343], ["S", "2b", 0, 0.1106, 0.5], ["S", "4c", 0.1685, 0.6146, 0.2385], ["S", "4c", 0.1791, 0.76, 0.6672]], "relaxed_in": "r²SCAN+rVV10", "starting_structure": "a calculated one from the Open Quantum Materials Database"}, "ground_state": {"method": "r²SCAN+rVV10", "program": "dft", "energy_above_hull_meV_per_atom": 7, "magnetic_order": "none"}, "notes_on_the_results": {"notes": ["Every transition is moved up by 0.70 eV, which makes the least direct gap 3.25 eV, as in HSE06. The band gap in HSE06 is 3.22 eV, and without phonons nothing is absorbed between the two.", "The transition across r²SCAN+rVV10's least direct gap, at Γ, is weak: its Kane energy 2|p|²/m is 0.19 eV, as a mean over polarisations. The first transition at that point whose mean Kane energy is 1 eV or more lies 0.55 eV higher.", "Some polarisation reaches 1 per μm at 3.37 eV, and at 3.51 eV all of them do, a spread of 0.13 eV. The first polarisation lies at 26° from a and the last at 30° from c, 88° apart.", "Up to 10 eV, the mean ε₂, smoothed by 0.1 eV, has peaks of 6.2 at 6.0 eV and 7.6 at 8.7 eV."]}, "run_times": {"this_property": ["HSE06 single point with band energies (11 atoms, 42 k-points, bands at 6 k-points): 30 s on 16 vCPUs (Intel Xeon).", "r²SCAN+rVV10 single point with independent-particle optics (11 atoms, 75 k-points, 95 bands, k·p interpolation between the k-points): 86 s on 4 vCPUs (Intel Xeon).", "r²SCAN+rVV10 single point with independent-particle optics (11 atoms, 75 k-points, 1 k-point for the optics, 23 empty bands): 48 s on 4 vCPUs (Intel Xeon).", "Together these used 17 vCPU-minutes."]}}